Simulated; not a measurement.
{"formula": "NaHgIn", "space_group": "P-6m2", "property": "plasma frequency and Fermi velocity", "method": {"name": "r²SCAN", "program": "The DFT code and BoltzTraP2 26.3.1", "known_error": "In our tests on 28 metals, its plasma frequencies missed the measured ones by 13% in the median and were mostly too high, most of all in the magnets Fe and FeSn, at 1.7 and 2.6 times the measured."}, "notes": ["BoltzTraP2 interpolated the bands from 1400 irreducible k-points. The sums over the Fermi surface are at 300 K, without spin–orbit coupling. The plasma frequency is Drude's, unscreened. All electrons are taken to have one mean free path λ, which isn't calculated. Correlations that make electrons heavier are left out."], "values": {"plasma_frequency_eV": 5.59, "rms_fermi_velocity_1e5_m_per_s": 10.1, "resistivity_times_mean_free_path_1e-16_ohm_m2": 16.7, "lowest_plasma_frequency_eV": 4.97, "highest_plasma_frequency_eV": 6.65, "resistivity_times_mean_free_path_along_best_axis_1e-16_ohm_m2": 13.3, "resistivity_times_mean_free_path_along_worst_axis_1e-16_ohm_m2": 19.1}, "structure": {"cell": {"a": 5.018, "c": 3.419}, "sites": [["Na", "1a", 0, 0, 0], ["Hg", "1d", "1/3", "2/3", 0.5], ["In", "1f", "2/3", "1/3", 0.5]], "relaxed_in": "r²SCAN", "starting_structure": "a calculated one from the Open Quantum Materials Database"}, "ground_state": {"method": "r²SCAN", "program": "dft", "energy_above_hull_meV_per_atom": 0, "magnetic_order": "none"}, "notes_on_the_results": {"notes": ["The plasma frequency is 4.97 eV in the ab plane and 6.65 along c, with a root mean square of 5.59. On their own k-mesh, these sums have 0.29 states per eV and atom at the Fermi level.", "The resistivity times λ is 19.1 × 10⁻¹⁶ Ω m² in the ab plane and 13.3 along c, with a harmonic mean of 16.7."]}, "run_times": {"this_property": ["r²SCAN single point with band energies, 6 runs (3 atoms, 768 k-points): from 13 s (bands at 96 k-points) to 23 s (bands at 320 k-points) on 4 vCPUs (Intel Xeon), summing to 1.9 min.", "r²SCAN single point with band energies (3 atoms, 768 k-points, bands at 1,400 k-points): 15 s on 16 vCPUs (Intel Xeon).", "BoltzTraP2, band interpolation and Boltzmann transport, 4 runs (3 atoms, 4 bands): from 10 s (518 irreducible k-points) to 21 s (1,400 irreducible k-points) on 4 vCPUs (Intel Xeon), summing to 55 s.", "Together these used 15 vCPU-minutes."]}}